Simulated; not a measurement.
{"formula": "Nb3Mo3B4", "space_group": "Amm2", "property": "optical response and colour of a metal", "method": {"name": "r²SCAN", "program": "dft", "known_error": "In our tests on 21 metals, its reflectance near 633 nm missed the measured one by 4 percentage points in the median, but by 19 to 28 in copper, TiN and AuAl₂, and in an earlier test by 38 in VN."}, "notes": ["The spectrum is that of independent particles, without local fields or spin–orbit coupling. The free electrons' damping isn't calculated, but taken as 0.1 eV. The transitions between bands are smeared by 0.1 eV, and their lifetimes, which would smooth peaks and dips, are left out.", "A reflectance is a flat surface's at normal incidence, and the colour is that of its mirror reflection in daylight. They and ε are means over polarisations. The film is free-standing and has that mean ε, and the sunlight is AM1.5G. The sphere is far smaller than the wavelength, and a value for a range is a mean over photon energy.", "The lowest plasmon is taken as the first energy at which ε₁ rises through zero with an ε₂ under 2, or under 5 if that zero is sharp. The strongest peak of energy loss can lie far higher. Over 8 eV ε₁ often grazes zero, so the plasmon can be many eV wide, and another zero could have counted. Its energy hasn't been tested against measurement."], "values": {"unscreened_plasma_energy_of_free_electrons_eV": 4.24, "least_unscreened_plasma_energy_over_polarisations_eV": 3.96, "polarisation_of_plasmon_and_onset": "along c", "lowest_plasmon_eV": 23.75, "interband_onset_eV": null, "reflectance_percent": {"450 nm": 54, "550 nm": 55, "633 nm": 54, "650 nm": 54}, "permittivity_at_633_nm": {"ε1": 7.3, "ε2": 25}, "interband_ε2": {"0.5 eV": 66, "0.75 eV": 57, "1 eV": 42, "1.25 eV": 33, "1.5 eV": 30, "2 eV": 25, "3 eV": 21, "5 eV": 14}, "colour_CIELAB": {"L*": 79, "a*": -1, "b*": 1, "C*": 1}, "sunlight_absorbed_by_an_opaque_piece_percent": 41, "daylight_through_a_10_nm_film_percent": 16, "width_of_hyperbolic_range_eV": 0.0, "absorption_of_a_small_sphere_in_water_um2_per_um3": {"400 to 700 nm": 10, "700 to 1350 nm": 4.3}, "mean_interband_ε2_from_800_to_2500_nm": 44}, "structure": {"cell": {"a": 3.255, "b": 8.629, "c": 8.546}, "sites": [["Nb", "2a", 0, 0, 0], ["Nb", "4d", 0, 0.1788, 0.3242], ["Mo", "2a", 0, 0, 0.6465], ["Mo", "4e", 0.5, 0.2488, 0.5743], ["B", "2b", 0.5, 0, 0.2139], ["B", "2b", 0.5, 0, 0.436], ["B", "4e", 0.5, 0.1079, 0.8207]], "relaxed_in": "r²SCAN", "starting_structure": "a calculated one from the Alexandria database"}, "ground_state": {"method": "r²SCAN", "program": "dft", "energy_above_hull_meV_per_atom": 8, "magnetic_order": "none"}, "notes_on_the_results": {"notes": ["The free electrons' plasma energy is 4.24 eV (4.0 along a, 4.2 along b and 4.6 along c). The plasmon is given for light polarised along c, where the crystal conducts best. That polarisation's ε₁ first rises through zero at 1.27 eV, but with an ε₂ of 31 that is too damped to count as a plasmon. The lowest zero that is sharp, or has little loss, is the plasmon at 23.75 eV.", "For light polarised along c, the ε₂ of the transitions between bands is already over 1 at 0.3 eV, the lowest energy that is looked at, so no onset is given. A clear window, in which it stays under 1 just above the plasmon, is looked for only where the plasmon lies under 5 eV.", "At 633 nm, depending on the polarisation, it reflects 52% along a, 53% along b and 56% along c, a contrast of 4 points.", "The absorption of a small sphere of it in water has no strong, clear peak between 0.5 and 5 eV, but rises to 38 μm² per μm³ by 5 eV. The sphere's plasmon needs ε₁ near −3.5 and a small ε₂.", "From 0.79 eV to 1.28 eV, ε₁ is negative for one polarisation and positive for another, and that is the widest of several such stretches. But to count as hyperbolic it has to be larger in size than ε₂ in both, and no such range is 0.05 eV wide. Within that stretch it comes nearest at 0.96 eV, where ε is 5.0 + 50i along a, −9.7 + 39i along b and −8.7 + 46i along c."]}, "run_times": {"this_property": ["r²SCAN single point with independent-particle optics (10 atoms, 450 k-points, 225-point k-mesh for the optics, 118 bands, k·p interpolation between the k-points): 80 s on 4 vCPUs (AMD EPYC)."]}}